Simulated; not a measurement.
{"formula": "Ti6PtIn", "space_group": "Pm-3", "property": "phonon-limited electrical resistivity", "method": {"name": "An attempt at harmonic phonons and their coupling to the electrons by linear response in r²SCAN, without spin–orbit coupling, and then at the Boltzmann equation, whose result our own script scales to the converged plasma energy", "program": "dft", "known_error": "In our tests it gave 0.35 to 1.6 times the measured resistivities of 37 compounds, and typically 0.85 times."}, "notes": ["Spin–orbit coupling is left out, which may matter with Pt."], "caution": "Some of these results are doubtful; see the notes after them.", "structure": {"cell": {"a": 5.128}, "sites": [["Ti", "6f", 0.2389, 0, 0.5], ["Pt", "1a", 0, 0, 0], ["In", "1b", 0.5, 0.5, 0.5]], "relaxed_in": "r²SCAN", "starting_structure": "a calculated one from the Open Quantum Materials Database"}, "values": {"resistivity_300K_microohm_cm": null}, "ground_state": {"method": "r²SCAN", "program": "dft", "energy_above_hull_meV_per_atom": 31, "magnetic_order": "antiferromagnetic", "kind_of_order_is_decided_in_this_method": false}, "notes_on_the_results": {"notes": ["No value is given. The ground state has moments, which a run in PBEsol didn't keep, and this calculation is of the crystal without them.", "The run's numbers follow all the same. They may be far off.", "The DFT code relaxed the crystal again in r²SCAN, where its volume is 0.4% smaller. Linear response gave its harmonic phonons and their coupling to the electrons, on a mesh that stands for a supercell 15 Å wide. The electrons' smearing of 0.4 eV, with which the phonons were calculated, can hide a weak charge-density wave. For the sums over the Fermi surface, the phonons and their coupling were interpolated onto a much denser mesh.", "By the Boltzmann equation, phonons give a perfect crystal 72.2 μΩ cm at 300 K.", "Carriers, in r²SCAN: a plasma energy of 2.70 eV, 0.80 states per eV per atom at the Fermi level, and a root mean square speed of 0.24 × 10⁶ m/s. The density of states is averaged over much less than 0.1 eV, and a mean over that range differs from it.", "Scattering: λ = 0.45, and λ_tr = 0.44 with each collision counted by how much it turns the current. Half of λ_tr comes from phonons under 17.5 meV. The lifetime, by Drude's formula, is 9.26 fs.", "In μΩ cm, the resistivity is 1207 λ_tr over the square of the plasma energy in eV, times 0.95 for how fully 300 K excites the phonons, and times 1.04 for the rest: the current favours the states that scatter least, and the bands change within kT of the Fermi level. With only the temperature and the phonons' excitation changed, as in Ziman's formula, it rises by 0.367% per K at 300 K, and falls to 10.5 μΩ cm at 77 K, where that formula errs high. Half of the resistivity at 77 K comes from phonons under 14.8 meV.", "The mean free path, weighted by the current, is 2.72 nm. That is so short that a real crystal's resistivity would begin to saturate, below this value. A square wire 8 nm wide along an edge of the cubic cell would have 91.6 μΩ cm, if its walls scatter every electron diffusely. Wires in other directions may differ: in our two tests on cubic metals, they gave up to 7% more in NiAl, and about twice as much in ReO₃.", "By Drude's formula, the resistivity is scaled from the plasma energy on the Fermi surface's mesh to the converged one. The mean free path isn't scaled, and its change with the mesh isn't given. With an eighth of the points on the mesh for the Fermi surface, the resistivity comes out within 1%, and the wire's differs by under 1%. The full mesh's density of states is within 3% of the converged one. The phonons' own mesh wasn't refined. The phonons were calculated directly at none of the wavevectors that would double the primitive cell, so an instability there could be missed.", "The remaining notes are on the crystal's structure and ground state.", "The magnetic order is undecided, since the lowest states are too close to rank with confidence. DFT often gives a metal weak moments that the real one lacks, so this one's may not be real."]}, "run_times": {"this_property": ["r²SCAN single point, 2 runs (8 atoms): 6 s (5×5×5 k-mesh) and 15 s (686 k-points) on 4 vCPUs (Intel Xeon).", "r²SCAN relaxation (8 atoms, 250 k-points, 4 steps): 11 s on 4 vCPUs (Intel Xeon).", "r²SCAN DFPT electron–phonon coupling with its ground state, Boltzmann resistivity and Eliashberg equations (8 atoms, 6×6×6 k-mesh, 3×3×3 q-mesh, 16×16×16 fine k- and q-mesh): 5.5 min on 60 vCPUs (Intel Xeon).", "Together these used 5.6 vCPU-hours."]}}